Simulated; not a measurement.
{"formula": "C2H10Cl2N2O", "space_group": "P2_1/c", "property": "Bader charges", "method": {"name": "r²SCAN+rVV10, with Bader's analysis of the density", "program": "our DFT code", "known_error": "In our tests on over 100 crystals, our DFT code's and VASP's mean charges of an element differed by 0.01 e in the median, and by about 0.3 e at most, in perchlorates, where our DFT code's match a calculation with all the electrons."}, "notes": ["Sites are numbered by element in the order of the structure's list, and are given only where an element's atoms differ by 0.05 e or more.", "A Bader charge is not an oxidation state: in a salt it's usually smaller, and in an alloy it also counts how the atoms share the space.", "Our own script averages the atoms' charges, and gives any maximum of the density on a bond between two like atoms of a non-metal or metalloid to those atoms.", "The remaining notes are on the crystal's structure and ground state.", "In a crystal of molecules, the gap in r²SCAN+rVV10 was typically 35 to 45% narrower than by G₀W₀ in our tests."], "values": {"mean_charges_e": {"C": 0.36, "H": 0.36, "O": -1.18, "N": -0.81, "Cl": -0.75}, "charges_of_unlike_sites_e": {"C1": 0.22, "C2": 0.5, "H1": 0.12, "H2": 0.52, "H3": 0.52, "H4": 0.1, "H5": 0.08, "H6": 0.52, "H7": 0.53, "H8": 0.51, "H9": 0.07, "H10": 0.61}, "mean_basin_volumes_Å3": {"C": 7.8, "H": 3.7, "O": 15.0, "N": 10.7, "Cl": 32.9}}, "structure": {"cell": {"a": 10.188, "b": 8.414, "c": 7.427, "beta": 103.14}, "sites": [["C", "4e", 0.1961, 0.0381, 0.0726], ["C", "4e", 0.2822, 0.1146, 0.9562], ["H", "4e", 0.1168, 0.1191, 0.0919], ["H", "4e", 0.1243, 0.0199, 0.3937], ["H", "4e", 0.1394, 0.6661, 0.8085], ["H", "4e", 0.1515, 0.5719, 0.5088], ["H", "4e", 0.2202, 0.1213, 0.8156], ["H", "4e", 0.2565, 0.6019, 1.0022], ["H", "4e", 0.3262, 0.0946, 0.3335], ["H", "4e", 0.3476, 0.5945, 0.7483], ["H", "4e", 0.3709, 0.0426, 0.9518], ["H", "4e", 0.4101, 0.2343, 0.6013], ["O", "4e", 0.3207, 0.2277, 0.5177], ["N", "4e", 0.1943, 0.5673, 0.8762], ["N", "4e", 0.2784, 0.5042, 0.7606], ["Cl", "4e", 0.0353, 0.6719, 0.1497], ["Cl", "4e", 0.4235, 0.6889, 0.1922]], "relaxed_in": "r²SCAN+rVV10", "starting_structure": "a measured one from the Crystallography Open Database"}, "ground_state": {"method": "r²SCAN+rVV10", "program": "our DFT code", "energy_above_hull_meV_per_atom": 221, "magnetic_order": "none"}, "run_times": {"this_property": ["Our DFT code, r²SCAN+rVV10 single point with Bader charges (68 atoms, 60 k-points): 48 s on 16 vCPUs (Intel Xeon)."]}}